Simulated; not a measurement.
{"formula": "La3Cu2Ga", "space_group": "Cmmm", "property": "optical response and colour of a metal", "method": {"name": "r²SCAN", "program": "dft", "known_error": "In our tests on 21 metals, its reflectance near 633 nm missed the measured one by 4 percentage points in the median, but by 19 to 28 in copper, TiN and AuAl₂, and in an earlier test by 38 in VN."}, "notes": ["The spectrum is that of independent particles, without local fields or spin–orbit coupling. The free electrons' damping isn't calculated, but taken as 0.1 eV. The transitions between bands are smeared by 0.1 eV, and their lifetimes, which would smooth peaks and dips, are left out.", "A reflectance is a flat surface's at normal incidence, and the colour is that of its mirror reflection in daylight. They and ε are means over polarisations. The film is free-standing and has that mean ε, and the sunlight is AM1.5G. The sphere is far smaller than the wavelength, and a value for a range is a mean over photon energy.", "r²SCAN puts the filled d bands of Cu too high, so any transitions from them begin too low, in a true metal by some tenths of an eV. r²SCAN misplaces the f levels of La, so the transitions from or to them are unreliable.", "The lowest plasmon is taken as the first energy at which ε₁ rises through zero with an ε₂ under 2, or under 5 if that zero is sharp. The strongest peak of energy loss can lie far higher. Over 8 eV ε₁ often grazes zero, so the plasmon can be many eV wide, and another zero could have counted. Its energy hasn't been tested against measurement."], "structure": {"cell": {"a": 5.226, "b": 15.581, "c": 3.702}, "sites": [["La", "2a", 0, 0, 0], ["La", "4i", 0, 0.3287, 0], ["Cu", "4j", 0, 0.1598, 0.5], ["Ga", "2c", 0.5, 0, 0.5]], "relaxed_in": "r²SCAN", "starting_structure": "a calculated one from the Alexandria database"}, "values": {"unscreened_plasma_energy_of_free_electrons_eV": 3.54, "least_unscreened_plasma_energy_over_polarisations_eV": 3.25, "polarisation_of_plasmon_and_onset": "along a", "lowest_plasmon_eV": 11.29, "interband_onset_eV": null, "reflectance_percent": {"450 nm": 52, "550 nm": 58, "633 nm": 58, "650 nm": 58}, "permittivity_at_633_nm": {"ε1": -4.3, "ε2": 20}, "interband_ε2": {"0.5 eV": 77, "0.75 eV": 47, "1 eV": 32, "1.25 eV": 27, "1.5 eV": 24, "2 eV": 19, "3 eV": 11, "5 eV": 8.0}, "plasmonic_quality_−ε1/ε2_at_633_nm": 0.22, "colour_CIELAB": {"L*": 80, "a*": 0, "b*": 5, "C*": 5}, "sunlight_absorbed_by_an_opaque_piece_percent": 39, "daylight_through_a_10_nm_film_percent": 27, "width_of_hyperbolic_range_eV": 0.0, "absorption_of_a_small_sphere_in_water_um2_per_um3": {"400 to 700 nm": 20, "700 to 1350 nm": 5.6}, "mean_interband_ε2_from_800_to_2500_nm": 37}, "ground_state": {"method": "r²SCAN", "program": "dft", "energy_above_hull_meV_per_atom": 77, "magnetic_order": "none"}, "notes_on_the_results": {"notes": ["The free electrons' plasma energy is 3.54 eV (3.7 along a, 3.3 along b and 3.6 along c). The plasmon is given for light polarised along a, where the crystal conducts best. With the transitions between bands, the lowest plasmon lies at 11.29 eV, where that polarisation's ε₁ rises through zero and ε₂, with the free electrons' part, is 0.53.", "For light polarised along a, the ε₂ of the transitions between bands is already over 1 at 0.3 eV, the lowest energy that is looked at, so no onset is given. A clear window, in which it stays under 1 just above the plasmon, is looked for only where the plasmon lies under 5 eV.", "The absorption of a small sphere of it in water has no strong, clear peak between 0.5 and 5 eV, but rises to 66 μm² per μm³ by 5 eV. The sphere's plasmon needs ε₁ near −3.5 and a small ε₂."]}, "run_times": {"this_property": ["r²SCAN single point with independent-particle optics (6 atoms, 384 k-points, 192-point k-mesh for the optics, 123 bands, k·p interpolation between the k-points): 70 s on 4 vCPUs (AMD EPYC)."]}}